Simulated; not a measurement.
{"formula": "AuAl7", "space_group": "Fm-3m", "property": "optical response and colour of a metal", "method": {"name": "r²SCAN", "program": "dft", "known_error": "In our tests on 21 metals, its reflectance near 633 nm missed the measured one by 4 percentage points in the median, but by 19 to 28 in copper, TiN and AuAl₂, and in an earlier test by 38 in VN."}, "notes": ["The spectrum is that of independent particles, without local fields or spin–orbit coupling. The free electrons' damping isn't calculated, but taken as 0.1 eV. The transitions between bands are smeared by 0.1 eV, and their lifetimes, which would smooth peaks and dips, are left out.", "A reflectance is a flat surface's at normal incidence, and the colour is that of its mirror reflection in daylight. They and ε are means over polarisations. The film is free-standing and has that mean ε, and the sunlight is AM1.5G. The sphere is far smaller than the wavelength, and a value for a range is a mean over photon energy. The dip is the lowest clear local minimum from 390 to 750 nm, and its place is only rough.", "The lowest plasmon is taken as the first energy at which ε₁ rises through zero with an ε₂ under 2, or under 5 if that zero is sharp. The strongest peak of energy loss can lie far higher. Over 8 eV ε₁ often grazes zero, so the plasmon can be many eV wide, and another zero could have counted. Its energy hasn't been tested against measurement."], "structure": {"cell": {"a": 7.984}, "sites": [["Au", "4a", 0, 0, 0], ["Al", "4b", 0.5, 0.5, 0.5], ["Al", "24d", 0, 0.25, 0.25]], "relaxed_in": "r²SCAN", "starting_structure": "a calculated one from the Alexandria database"}, "values": {"unscreened_plasma_energy_of_free_electrons_eV": 7.15, "lowest_plasmon_eV": 16.35, "interband_onset_eV": null, "reflectance_percent": {"450 nm": 82, "550 nm": 80, "633 nm": 82, "650 nm": 82}, "permittivity_at_633_nm": {"ε1": -37, "ε2": 33}, "dip_in_reflectance": {"wavelength_nm": 560, "reflectance_percent": 80}, "interband_ε2": {"0.5 eV": 237, "0.75 eV": 211, "1 eV": 85, "1.25 eV": 49, "1.5 eV": 49, "2 eV": 31, "3 eV": 14, "5 eV": 2.5}, "plasmonic_quality_−ε1/ε2_at_633_nm": 1.1, "colour_CIELAB": {"L*": 92, "a*": 1, "b*": -1, "C*": 1}, "sunlight_absorbed_by_an_opaque_piece_percent": 16, "daylight_through_a_10_nm_film_percent": 9, "absorption_of_a_small_sphere_in_water_um2_per_um3": {"400 to 700 nm": 5.2, "700 to 1350 nm": 1.4}, "mean_interband_ε2_from_800_to_2500_nm": 122}, "ground_state": {"method": "r²SCAN", "program": "dft", "energy_above_hull_meV_per_atom": 110, "magnetic_order": "none"}, "notes_on_the_results": {"notes": ["With the transitions between bands, the lowest plasmon lies at 16.35 eV, where the mean ε₁ rises through zero and ε₂, with the free electrons' part, is 0.27.", "The mean ε₂ of the transitions between bands is already over 1 at 0.3 eV, the lowest energy that is looked at, so no onset is given. A clear window, in which it stays under 1 just above the plasmon, is looked for only where the plasmon lies under 5 eV.", "The absorption of a small sphere of it in water has no strong, clear peak between 0.5 and 5 eV, but rises to 45 μm² per μm³ by 5 eV. The sphere's plasmon needs ε₁ near −3.5 and a small ε₂."]}, "run_times": {"this_property": ["r²SCAN single point with independent-particle optics (8 atoms, 8×8×8 k-mesh, 63 bands, k·p interpolation between the k-points): 34 s on 4 vCPUs (AMD EPYC)."]}}